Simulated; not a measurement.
{"formula": "VMoIrSi", "space_group": "F-43m", "property": "optical response and colour of a metal", "method": {"name": "r²SCAN", "program": "dft", "known_error": "In our tests on 21 metals, its reflectance near 633 nm missed the measured one by 4 percentage points in the median, but by 19 to 28 in copper, TiN and AuAl₂, and in an earlier test by 38 in VN."}, "notes": ["The spectrum is that of independent particles, without local fields or spin–orbit coupling. The free electrons' damping isn't calculated, but taken as 0.1 eV. The transitions between bands are smeared by 0.1 eV, and their lifetimes, which would smooth peaks and dips, are left out.", "A reflectance is a flat surface's at normal incidence, and the colour is that of its mirror reflection in daylight. They and ε are means over polarisations. The film is free-standing and has that mean ε, and the sunlight is AM1.5G. The sphere is far smaller than the wavelength, and a value for a range is a mean over photon energy. The dip is the lowest clear local minimum from 390 to 750 nm, and its place is only rough.", "The lowest plasmon is taken as the first energy at which ε₁ rises through zero with an ε₂ under 2, or under 5 if that zero is sharp. The strongest peak of energy loss can lie far higher. Over 8 eV ε₁ often grazes zero, so the plasmon can be many eV wide, and another zero could have counted. Its energy hasn't been tested against measurement."], "values": {"unscreened_plasma_energy_of_free_electrons_eV": 2.73, "lowest_plasmon_eV": 21.28, "interband_onset_eV": null, "reflectance_percent": {"450 nm": 60, "550 nm": 63, "633 nm": 60, "650 nm": 59}, "permittivity_at_633_nm": {"ε1": 32, "ε2": 38}, "dip_in_reflectance": {"wavelength_nm": 470, "reflectance_percent": 59}, "interband_ε2": {"0.5 eV": 4.9, "0.75 eV": 5.3, "1 eV": 10, "1.25 eV": 18, "1.5 eV": 34, "2 eV": 39, "3 eV": 35, "5 eV": 12}, "colour_CIELAB": {"L*": 83, "a*": -2, "b*": 1, "C*": 2}, "sunlight_absorbed_by_an_opaque_piece_percent": 42, "daylight_through_a_10_nm_film_percent": 8, "absorption_of_a_small_sphere_in_water_um2_per_um3": {"400 to 700 nm": 5.8, "700 to 1350 nm": 1.5}, "mean_interband_ε2_from_800_to_2500_nm": 15}, "structure": {"cell": {"a": 5.999}, "sites": [["V", "4a", 0, 0, 0], ["Mo", "4c", 0.25, 0.25, 0.25], ["Ir", "4d", 0.75, 0.75, 0.75], ["Si", "4b", 0.5, 0.5, 0.5]], "relaxed_in": "r²SCAN", "starting_structure": "a calculated one from the Alexandria database"}, "ground_state": {"method": "r²SCAN", "program": "dft", "energy_above_hull_meV_per_atom": 96, "magnetic_order": "none"}, "notes_on_the_results": {"notes": ["The mean ε₁ first rises through zero at 0.45 eV, but with an ε₂ of 13 that is too damped to count as a plasmon. The lowest zero that is sharp, or has little loss, is the plasmon at 21.28 eV.", "Up to 8 eV, the mean ε₂ of the transitions between bands has local peaks of 49 at 2.3 eV and 9.5 at 7.6 eV. It is already over 1 at 0.3 eV, the lowest energy that is looked at, so no onset is given. A clear window, in which it stays under 1 just above the plasmon, is looked for only where the plasmon lies under 5 eV.", "Between 0.5 and 5 eV, a small sphere of it in water absorbs with its most prominent peak at 4.96 eV, where its cross-section for each volume is 44 μm² per μm³ and ε is −1.7 + 12i. The sphere's plasmon needs ε₁ near −3.5 and a small ε₂."]}, "run_times": {"this_property": ["r²SCAN single point with independent-particle optics (4 atoms, 10×10×10 k-mesh, 58 bands, k·p interpolation between the k-points): 33 s on 4 vCPUs (Intel Xeon)."]}}